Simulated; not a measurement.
{"material": "amorphous SiO₂/largely crystalline HfO₂ with an oxide layer of 75% Ti and 25% Tc", "family": "dipole layers between amorphous silica and largely crystalline hafnia", "design": {"dopant": "Tc", "codopant": "Ti", "share": 75}, "added_cations_1e14_per_cm2": {"Tc": 1.81, "Ti": 5.44}, "method": "Learned potentials made this structure. NEP89 quenched the two films, and PET-MAD relaxed them, and then, with every mass set to 25 u, melted the middle of the stack at 5000 K, held it at 3200 K for 4.5 ps, cooled it to 1400 K in 9 ps and then to 100 K, and relaxed it. r²SCAN at 500 eV (PAW, Γ point, dipole correction) then relaxed it for up to 12 steps, towards 0.12 eV/Å. Atoms tagged 0 stayed where the potentials put them, and those tagged 2 moved as one body. The undoped stacks' and crystalline oxides' values were calculated beforehand in the DFT code, with the same PAW files. A threshold shift is the vacuum step of a blank, which is the same stack with a layer of HfO₂, less this stack's. In trials with Tc alone, no chain of bonds joined the silica to the hafnia in 8 of 11 cells. The shift of such a cell is that of two separate faces with the oxide between them, and not of a bonded gate stack.", "check_against_measurements": "This method missed its check: for six elements, differences between mean shifts were 0.32 V off, where 0.25 was allowed and predicting no change gives 0.44. That supports a large change's direction, and not its size. The other quantities are unchecked. No measured shift was compared for Tc. Measured with Ti alone, in other stacks: about +0.25 V for 1 nm of its oxide (Maeng et al., Applied Physics Letters 96, 082905, 2010).", "limits": "There is no silicon channel, gate metal or fixed charge, and the layer was put at the interface by hand. The potentials have no explicit long-range electrostatics. PET-MAD's energies favour large dipoles more than r²SCAN's do, so it probably exaggerates differences between layers. The slab's free faces can set its gap. The melt's height is fixed by an assumed volume for each oxide, which the added thickness mostly repeats.", "note": "This is one small glass. Its step scatters from glass to glass by 0.6 to 1.2 V, depending on the layer, so only the mean of many is a prediction. A state's shares are as the DFT code divides it among the atoms, and another division would give other shares.", "zero_of_the_shifts": "The blank only adds HfO₂ to HfO₂, which should shift nothing, yet its vacuum step lies 0.26 ± 0.05 V from that of the stack with no layer, for an unknown cause. So the zero of these shifts is unsure by about that much, and those from the blank were mostly more negative than the measured ones.", "threshold_shift_of_all_cells_V": {"mean": -0.349, "standard_error": 0.079, "cells": 114, "mean_from_the_stack_with_no_layer": -0.101}, "r2SCAN": {"vacuum_step_hafnia_less_silica_eV": -0.652, "slab_gap_eV": 1.445, "highest_filled_state_shares": {"Si": 0.0, "O": 0.95, "Hf": 0.05, "Ti": 0.0, "Tc": 0.0}, "lowest_empty_state_shares": {"Si": 0.01, "O": 0.5, "Hf": 0.01, "Ti": 0.01, "Tc": 0.47}, "threshold_shift_V": -0.721, "largest_force_left_eV_per_angstrom": 0.107, "dopants": {"Tc": {"effective_coordination_number": 3.81, "oxygen_bond_angstrom": 1.715, "share_of_its_oxygens_on_Si": 0.12, "share_of_its_oxygens_on_Hf": 0.38}, "Ti": {"effective_coordination_number": 4.31, "oxygen_bond_angstrom": 1.858, "share_of_its_oxygens_on_Si": 0.26, "share_of_its_oxygens_on_Hf": 0.37}}, "Si_O_Si_bridges": 45, "oxygens_on_one_Si": 6, "O_O_bonds": 0}, "structure_from_the_learned_potentials": {"cell_angstrom": [10.5, 10.5, 30.0], "elements": "Si Si Si O Si O Si O O O O Si Si Si Si O O Si O Si Si O O Si O Si O O Si O O Si O Si O Si Si O Si Si Si O O O O O O O O Si O O O O Si O O O O O O O O O O O O O O O O O O Hf Hf O O O O O O O O O Hf O O O O O O O O Hf O O O Hf O Hf O O Hf O Hf Hf Hf O O O Hf O O Hf Hf O O Hf O O Hf Hf O O O Hf Hf O O Hf Hf O Hf O O O O Hf Hf O O Hf O O O O O Ti O Tc Ti O O Ti Ti O O O O O O Ti Ti O O O O O O O Tc", "tags": "101111000111011101011101101001101000010001110000010101001001000001010111211112112111222122212111221211221122222222112222112121111211212112121221111111111111111111111111111", "positions_angstrom": [[2.827, 6.775, 11.698], [4.583, 10.281, 6.383], [5.443, 5.787, 11.287], [0.694, 0.937, 11.522], [9.648, 8.609, 12.313], [7.298, 3.522, 10.324], [7.96, 3.932, 8.769], [3.571, 0.845, 5.626], [2.392, 4.998, 7.888], [2.95, 4.036, 13.994], [5.771, 6.695, 9.969], [8.284, 6.054, 11.943], [2.43, 1.911, 6.142], [4.734, 0.987, 12.723], [5.711, 2.978, 10.443], [2.882, 0.883, 10.111], [4.439, 0.126, 7.986], [1.929, 4.118, 12.737], [9.932, 1.533, 7.642], [9.476, 3.479, 13.297], [9.575, 0.957, 11.53], [4.332, 6.46, 12.226], [4.771, 2.489, 9.164], [2.164, 1.555, 11.394], [4.914, 4.294, 10.954], [3.667, 1.329, 8.788], [2.95, 6.674, 10.076], [2.744, 3.464, 5.714], [8.448, 7.494, 6.94], [8.496, 7.514, 12.583], [3.141, 1.207, 12.626], [3.612, 7.319, 6.67], [1.777, 5.641, 12.208], [7.721, 10.218, 6.202], [0.664, 5.128, 6.022], [2.115, 6.365, 8.719], [6.062, 6.389, 8.409], [9.06, 2.278, 12.291], [2.249, 4.91, 6.263], [8.604, 1.15, 8.495], [9.87, 1.815, 6.038], [2.126, 3.183, 11.408], [10.246, 8.239, 10.813], [8.728, 6.161, 10.35], [9.361, 3.34, 5.7], [0.924, 1.578, 5.573], [7.606, 2.42, 8.31], [9.434, 7.773, 8.218], [8.337, 8.736, 5.9], [9.858, 7.145, 9.662], [4.711, 6.505, 7.549], [5.58, 1.739, 11.548], [7.852, 10.403, 7.814], [9.045, 10.11, 12.237], [9.651, 4.77, 6.444], [9.295, 4.494, 8.017], [0.614, 6.234, 9.278], [6.132, 10.405, 5.857], [3.072, 6.178, 5.614], [9.117, 4.91, 12.686], [4.128, 8.732, 6.084], [7.008, 7.414, 7.634], [8.808, 6.131, 6.11], [6.715, 4.896, 8.398], [2.352, 7.602, 7.68], [0.119, 8.525, 13.6], [8.712, 0.802, 5.458], [2.569, 8.207, 12.384], [2.51, 1.845, 7.77], [9.004, 0.926, 10.02], [6.76, 5.676, 12.177], [0.593, 3.536, 13.486], [8.687, 1.739, 24.468], [0.658, 8.603, 18.832], [8.436, 10.42, 20.414], [0.044, 0.686, 14.851], [7.239, 0.604, 15.688], [8.657, 3.49, 22.514], [2.04, 5.31, 20.711], [1.094, 2.843, 16.431], [1.003, 8.725, 24.542], [4.535, 8.711, 20.866], [9.792, 3.645, 18.905], [2.042, 8.661, 20.356], [4.812, 5.227, 22.998], [8.691, 8.731, 24.478], [8.654, 10.478, 22.522], [5.99, 5.643, 16.96], [5.932, 3.48, 22.702], [3.442, 1.732, 24.48], [8.66, 6.989, 22.512], [4.529, 1.743, 20.883], [0.687, 6.983, 22.712], [3.17, 3.528, 20.405], [2.032, 1.781, 20.532], [9.811, 5.248, 20.909], [3.443, 8.722, 24.468], [7.401, 6.98, 24.094], [1.909, 6.784, 18.561], [10.067, 5.235, 22.999], [4.593, 5.296, 20.819], [8.38, 6.606, 15.991], [7.396, 3.485, 24.094], [3.408, 6.961, 22.52], [8.469, 7.026, 20.394], [3.045, 10.496, 20.347], [10.067, 8.73, 23.011], [3.402, 10.484, 22.523], [3.403, 3.471, 22.514], [3.441, 5.218, 24.474], [10.068, 1.733, 23.006], [1.0, 1.733, 24.536], [0.998, 5.233, 24.532], [7.399, 10.482, 24.102], [3.25, 6.986, 20.356], [3.211, 5.122, 16.712], [0.68, 3.483, 22.716], [2.152, 10.478, 24.111], [6.252, 8.728, 24.526], [0.681, 10.48, 22.728], [8.384, 3.477, 20.36], [5.879, 5.23, 19.144], [6.246, 5.231, 24.523], [7.033, 0.114, 18.713], [8.688, 5.239, 24.465], [0.573, 5.238, 19.318], [5.777, 1.796, 19.276], [9.344, 9.627, 18.68], [7.279, 1.701, 20.679], [2.151, 6.974, 24.105], [5.815, 8.75, 19.182], [1.438, 0.067, 18.804], [4.811, 1.732, 23.004], [9.818, 8.746, 20.891], [6.249, 1.738, 24.527], [9.83, 1.611, 20.606], [4.504, 10.487, 18.962], [4.819, 8.726, 23.001], [0.602, 1.942, 18.993], [5.926, 10.482, 22.717], [5.336, 2.041, 16.989], [2.151, 3.479, 24.103], [5.933, 6.977, 22.703], [4.579, 7.088, 18.848], [1.11, 5.779, 15.663], [6.7, 8.689, 17.07], [4.554, 3.514, 18.989], [10.069, 2.086, 15.811], [6.116, 7.285, 14.762], [5.574, 1.017, 15.653], [8.392, 10.156, 17.207], [4.932, 9.952, 13.151], [2.269, 9.83, 14.579], [3.482, 8.812, 13.886], [0.491, 9.41, 15.129], [3.375, 7.556, 15.255], [5.183, 1.863, 14.119], [9.446, 1.317, 17.368], [8.944, 3.154, 14.79], [7.071, 6.993, 18.907], [7.001, 3.458, 18.854], [2.307, 6.838, 16.544], [2.118, 4.253, 15.659], [7.317, 5.227, 20.62], [7.225, 8.791, 20.641], [4.642, 10.154, 15.926], [1.781, 3.598, 18.871], [9.25, 9.254, 16.011], [9.892, 6.906, 18.932], [1.154, 8.471, 16.764], [6.794, 7.035, 16.275]]}, "structure_after_r2SCAN": {"cell_angstrom": [10.5, 10.5, 30.0], "elements": "Si Si Si O Si O Si O O O O Si Si Si Si O O Si O Si Si O O Si O Si O O Si O O Si O Si O Si Si O Si Si Si O O O O O O O O Si O O O O Si O O O O O O O O O O O O O O O O O O Hf Hf O O O O O O O O O Hf O O O O O O O O Hf O O O Hf O Hf O O Hf O Hf Hf Hf O O O Hf O O Hf Hf O O Hf O O Hf Hf O O O Hf Hf O O Hf Hf O Hf O O O O Hf Hf O O Hf O O O O O Ti O Tc Ti O O Ti Ti O O O O O O Ti Ti O O O O O O O Tc", "tags": "101111000111011101011101101001101000010001110000010101001001000001010111211112112111222122212111221211221122222222112222112121111211212112121221111111111111111111111111111", "positions_angstrom": [[2.897, 6.791, 11.635], [4.583, 10.281, 6.383], [5.523, 5.811, 11.299], [0.765, 0.938, 11.533], [9.762, 8.686, 12.285], [7.349, 3.557, 10.316], [7.96, 3.932, 8.769], [3.571, 0.845, 5.626], [2.392, 4.998, 7.888], [3.128, 4.061, 13.873], [5.815, 6.71, 9.97], [8.365, 6.122, 11.969], [2.43, 1.911, 6.142], [4.86, 1.023, 12.644], [5.756, 3.004, 10.402], [2.909, 0.859, 10.11], [4.439, 0.126, 7.986], [2.03, 4.147, 12.69], [9.932, 1.533, 7.642], [9.583, 3.53, 13.264], [9.645, 0.992, 11.517], [4.393, 6.495, 12.212], [4.771, 2.489, 9.164], [2.23, 1.57, 11.392], [4.99, 4.319, 10.962], [3.667, 1.329, 8.788], [3.023, 6.621, 10.028], [2.744, 3.464, 5.714], [8.448, 7.494, 6.94], [8.656, 7.561, 12.618], [3.272, 1.282, 12.592], [3.612, 7.319, 6.67], [1.85, 5.677, 12.187], [7.721, 10.218, 6.202], [0.664, 5.128, 6.022], [2.115, 6.365, 8.719], [6.062, 6.389, 8.409], [9.166, 2.349, 12.239], [2.249, 4.91, 6.263], [8.604, 1.15, 8.495], [9.87, 1.815, 6.038], [2.171, 3.199, 11.363], [10.281, 8.333, 10.755], [8.758, 6.226, 10.369], [9.361, 3.34, 5.7], [0.924, 1.578, 5.573], [7.606, 2.42, 8.31], [9.434, 7.773, 8.218], [8.337, 8.736, 5.9], [9.879, 7.193, 9.664], [4.711, 6.505, 7.549], [5.698, 1.752, 11.469], [7.852, 10.403, 7.814], [9.094, 10.166, 12.251], [9.651, 4.77, 6.444], [9.295, 4.494, 8.017], [0.631, 6.264, 9.309], [6.132, 10.405, 5.857], [3.072, 6.178, 5.614], [9.207, 4.964, 12.679], [4.128, 8.732, 6.084], [7.008, 7.414, 7.634], [8.808, 6.131, 6.11], [6.715, 4.896, 8.398], [2.352, 7.602, 7.68], [0.362, 8.639, 13.456], [8.712, 0.802, 5.458], [2.666, 8.27, 12.204], [2.51, 1.845, 7.77], [9.048, 0.946, 10.015], [6.835, 5.758, 12.202], [0.706, 3.58, 13.468], [9.18, 1.951, 24.258], [1.154, 8.822, 18.618], [8.943, 10.638, 20.216], [0.425, 0.829, 14.677], [7.634, 0.713, 15.462], [9.15, 3.702, 22.304], [2.526, 5.53, 20.507], [1.509, 2.909, 16.387], [1.496, 8.937, 24.332], [5.02, 8.925, 20.666], [10.3, 3.86, 18.691], [2.539, 8.872, 20.139], [5.304, 5.439, 22.788], [9.184, 8.944, 24.268], [9.147, 10.691, 22.312], [6.545, 5.71, 16.839], [6.424, 3.693, 22.492], [3.934, 1.944, 24.27], [9.153, 7.202, 22.302], [5.001, 1.941, 20.677], [1.18, 7.196, 22.502], [3.656, 3.741, 20.203], [2.51, 1.999, 20.285], [10.305, 5.449, 20.696], [3.936, 8.935, 24.258], [7.894, 7.193, 23.884], [2.434, 6.995, 18.35], [10.56, 5.448, 22.789], [5.074, 5.5, 20.62], [9.067, 6.638, 16.219], [7.889, 3.697, 23.884], [3.901, 7.173, 22.31], [8.978, 7.23, 20.186], [3.529, 10.711, 20.142], [10.56, 8.942, 22.801], [3.895, 10.696, 22.313], [3.896, 3.684, 22.304], [3.934, 5.43, 24.264], [10.561, 1.945, 22.796], [1.493, 1.946, 24.326], [1.491, 5.445, 24.322], [7.892, 10.695, 23.892], [3.751, 7.199, 20.161], [3.699, 5.279, 16.525], [1.172, 3.695, 22.506], [2.645, 10.691, 23.902], [6.745, 8.94, 24.316], [1.174, 10.692, 22.518], [8.901, 3.672, 20.156], [6.375, 5.395, 18.972], [6.739, 5.444, 24.313], [7.529, 0.356, 18.541], [9.181, 5.452, 24.255], [1.072, 5.45, 19.112], [6.284, 2.003, 19.106], [9.82, 9.804, 18.467], [7.764, 1.91, 20.517], [2.644, 7.187, 23.895], [6.294, 8.971, 18.992], [1.932, 0.274, 18.562], [5.304, 1.944, 22.794], [10.313, 8.969, 20.681], [6.742, 1.95, 24.317], [10.318, 1.812, 20.343], [5.0, 10.679, 18.765], [5.312, 8.939, 22.791], [1.123, 2.172, 18.716], [6.419, 10.694, 22.508], [5.777, 2.178, 16.841], [2.644, 3.691, 23.893], [6.426, 7.189, 22.493], [5.11, 7.29, 18.661], [1.499, 5.838, 15.627], [7.242, 8.9, 16.983], [5.058, 3.714, 18.8], [10.458, 2.228, 15.649], [6.918, 7.418, 14.823], [5.973, 1.106, 15.539], [8.797, 10.297, 17.042], [5.11, 9.975, 12.961], [2.611, 9.891, 14.422], [3.717, 8.821, 13.641], [0.824, 9.534, 14.968], [3.796, 7.632, 15.041], [5.39, 1.864, 14.023], [9.853, 1.475, 17.179], [9.112, 3.18, 14.764], [7.611, 7.151, 18.622], [7.514, 3.641, 18.668], [2.752, 6.96, 16.376], [2.529, 4.339, 15.621], [7.818, 5.439, 20.416], [7.727, 8.971, 20.398], [5.098, 10.233, 15.882], [2.305, 3.836, 18.645], [9.625, 9.367, 15.826], [10.413, 7.125, 18.756], [1.57, 8.604, 16.552], [7.48, 7.122, 16.373]]}, "run_times": ["melt and quench of 2 cells with the learned potential PET-MAD, 64 runs (171 atoms): 2,274 to 5,690 s each on 4 vCPUs (AMD EPYC, Intel Xeon).", "r²SCAN relaxation, 128 runs (171 atoms): 137 to 883 s each on 16 vCPUs (AMD EPYC, Intel Xeon).", "HSE06 single point, 3 runs (171 atoms): 1,009 to 1,162 s each on 16 vCPUs (AMD EPYC)."]}